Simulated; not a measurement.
{"formula": "La11Cu4Si6", "space_group": "C2/m", "property": "electric field gradients and quadrupole couplings", "method": {"name": "r²SCAN", "program": "dft", "known_error": "In our tests on 74 crystals, none a known magnet or with a U, 83 quadrupole couplings lay typically 10% from the measured ones, but small ones can be far off, and in four salts with nearly degenerate d orbitals Fe's Mössbauer splittings were mostly 1.6 to 3 times too large."}, "notes": ["The gradients are for atoms at rest. Vzz is the tensor's principal value of largest size. A coupling is the size of eQVzz/h, for the isotope's tabulated quadrupole moment Q (Stone, IAEA, INDC(NDS)-0833, 2021). A site's number counts its element's sites in the structure's order."], "caution": "The crystal's structure or ground state is in some doubt; see the notes after the results.", "values": {"sites": {"La1": {"Vzz_1e21_V_per_m2": 27.6, "asymmetry": 0.08, "isotope": "139La", "quadrupole_coupling_size_MHz": 137, "highest_NQR_line_MHz": 29.4}, "La2": {"Vzz_1e21_V_per_m2": 9.75, "asymmetry": 0.1, "isotope": "139La", "quadrupole_coupling_size_MHz": 48.5, "highest_NQR_line_MHz": 10.4}, "La3": {"Vzz_1e21_V_per_m2": 12.5, "asymmetry": 0.34, "isotope": "139La", "quadrupole_coupling_size_MHz": 62.1, "highest_NQR_line_MHz": 13.2}, "La4": {"Vzz_1e21_V_per_m2": 4.9, "asymmetry": 0.57, "isotope": "139La", "quadrupole_coupling_size_MHz": 24.4, "highest_NQR_line_MHz": 5.05}, "La5": {"Vzz_1e21_V_per_m2": -6.07, "asymmetry": 0.4, "isotope": "139La", "quadrupole_coupling_size_MHz": 30.2, "highest_NQR_line_MHz": 6.37}, "La6": {"Vzz_1e21_V_per_m2": -7.65, "asymmetry": 0.67, "isotope": "139La", "quadrupole_coupling_size_MHz": 38.1, "highest_NQR_line_MHz": 7.77}, "Cu1": {"Vzz_1e21_V_per_m2": 6.99, "asymmetry": 0.18, "Vzz_axis": "at 89° to its shortest bond (to Cu)", "isotope": "63Cu", "quadrupole_coupling_size_MHz": 37.2, "highest_NQR_line_MHz": 18.7}, "Cu2": {"Vzz_1e21_V_per_m2": 8.14, "asymmetry": 0.03, "isotope": "63Cu", "quadrupole_coupling_size_MHz": 43.3, "highest_NQR_line_MHz": 21.6}, "Si1": {"Vzz_1e21_V_per_m2": -1.14, "asymmetry": 0.39}, "Si2": {"Vzz_1e21_V_per_m2": 2.03, "asymmetry": 0.23}, "Si3": {"Vzz_1e21_V_per_m2": 1.39, "asymmetry": 0.02}}}, "structure": {"cell": {"a": 18.576, "b": 4.373, "c": 14.185, "beta": 104.9}, "sites": [["La", "2a", 0, 0, 0], ["La", "4i", 0.0986, 0, 0.2825], ["La", "4i", 0.1405, 0, 0.8495], ["La", "4i", 0.2199, 0, 0.6034], ["La", "4i", 0.3407, 0, 0.8949], ["La", "4i", 0.4509, 0, 0.3683], ["Cu", "4i", 0.0617, 0, 0.4785], ["Cu", "4i", 0.2482, 0, 0.0469], ["Si", "4i", 0.2638, 0, 0.2318], ["Si", "4i", 0.3739, 0, 0.5461], ["Si", "4i", 0.4883, 0, 0.1542]], "relaxed_in": "r²SCAN", "starting_structure": "a guess, made by putting other elements into another crystal's structure, and relaxing or resizing it with learned potentials"}, "ground_state": {"method": "r²SCAN", "program": "dft", "energy_above_hull_meV_per_atom": 0, "magnetic_order": "ferrimagnetic", "kind_of_order_is_decided_in_this_method": false}, "notes_on_the_results": {"notes": ["By Löwdin's projections, Cu1's d orbitals hold 9.67 electrons, and dxy + dx²−y² − (dxz + dyz)/2 − dz² is 0.00, with z along the axis of Vzz; Cu2's d orbitals hold 9.68 electrons, and dxy + dx²−y² − (dxz + dyz)/2 − dz² is −0.01, with z along the axis of Vzz. These counts move charge from anions to cations, so they compare only between sites with like neighbours, and to about 0.03 electron. A positive imbalance makes Vzz more positive, but uneven p orbitals, which aren't counted, often outweigh it.", "At La1, La2, La3, La4, La5, La6, Si1, Si2 and Si3, a coarser mesh of k-points may change the gradient by up to a quarter, or by 0.04 × 10²¹ V/m² where it is small.", "The gradients are those of the magnetic state, whose order, uneven filling of the orbitals or slight distortion can give a site a gradient or an asymmetry that the structure's symmetry forbids. Where it makes a site's atoms differ, the largest is given. Vzz runs from +6.67 to +6.99 at Cu1, from +8.72 to +9.75 at La2, from +4.75 to +4.90 at La4, from −6.07 to −5.31 at La5, from −7.65 to −7.39 at La6 and from +1.94 to +2.03 at Si2. An NQR line leaves out the hyperfine field of that order, which would split it.", "The remaining notes are on the crystal's structure and ground state.", "The magnetic order is undecided, since the lowest states are too close to rank with confidence. DFT often gives a metal weak moments that the real one lacks, so this one's may not be real.", "In its magnetic order, a distortion shifts atoms by up to 0.01 Å, which is averaged out in the structure that is given."]}, "run_times": {"this_property": ["r²SCAN single point with electric field gradients (21 atoms, 400 k-points, spin-polarised): 12 min on 16 vCPUs (AMD EPYC).", "r²SCAN single point with electric field gradients (21 atoms, 192 k-points, spin-polarised): 11 min on 32 vCPUs (AMD EPYC).", "r²SCAN single point with electric field gradients, with its SCF unconverged, 2 runs (21 atoms, 192 k-points, spin-polarised): 13 to 29 min each on 16 vCPUs (AMD EPYC).", "r²SCAN single point, with its SCF unconverged (21 atoms, 192 k-points, spin-polarised): 14 min on 16 vCPUs (AMD EPYC).", "r²SCAN single point (21 atoms, 192 k-points, spin-polarised): 11 min on 32 vCPUs (AMD EPYC).", "Together these used 30 vCPU-hours."]}}